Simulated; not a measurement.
{"formula": "Nd5Ir2", "space_group": "C2/c", "property": "plasma frequency and Fermi velocity", "method": {"name": "r²SCAN", "program": "Our DFT code and BoltzTraP2 26.3.1", "known_error": "In our tests on 28 metals, its plasma frequencies missed the measured ones by 13% in the median and were mostly too high, most of all in the magnets Fe and FeSn, at 1.7 and 2.6 times the measured."}, "notes": ["BoltzTraP2 interpolated the bands from 2938 irreducible k-points. The sums over the Fermi surface are at 300 K, without spin–orbit coupling. The plasma frequency is Drude's, unscreened. All electrons are taken to have one mean free path λ, which isn't calculated. Correlations that make electrons heavier are left out.", "The remaining notes are on the crystal's structure and ground state.", "Nd is calculated as trivalent, with its 4f electrons held in the core, so their moment and levels are left out. Its PAW file is pslibrary's, regenerated with an added f projector that was set by agreement with VASP.", "The ground state's values with spin–orbit coupling are our DFT code's without it, plus the changes that VASP finds in r²SCAN, since our DFT code can't add it with our PAW files that hold 4f electrons in the core."], "values": {"plasma_frequency_eV": 2.05, "rms_fermi_velocity_1e5_m_per_s": 2.23, "resistivity_times_mean_free_path_1e-16_ohm_m2": 27.8, "lowest_plasma_frequency_eV": 1.98, "highest_plasma_frequency_eV": 2.12, "resistivity_times_mean_free_path_along_best_axis_1e-16_ohm_m2": 26.6, "resistivity_times_mean_free_path_along_worst_axis_1e-16_ohm_m2": 29.0}, "structure": {"cell": {"a": 16.611, "b": 6.717, "c": 7.308, "beta": 96.41}, "sites": [["Nd", "4e", 0, 0.0676, 0.25], ["Nd", "8f", 0.0925, 0.3891, 0.9167], ["Nd", "8f", 0.2175, 0.0666, 0.319], ["Ir", "8f", 0.1113, 0.2115, 0.5743]], "relaxed_in": "r²SCAN", "starting_structure": "a calculated one from the Materials Project"}, "ground_state": {"method": "r²SCAN", "program": "our DFT code", "energy_above_hull_meV_per_atom": 0, "magnetic_order_without_4f_moments": "none"}, "notes_on_the_results": {"notes": ["The plasma frequency is 2.12 eV at 2° from the normal to the ab plane, 2.06 along b and 1.98 at 2° from a, with a root mean square of 2.05. On their own k-mesh, these sums have 0.94 states per eV and atom at the Fermi level.", "The resistivity times λ is 26.6 × 10⁻¹⁶ Ω m² at 3° from the normal to the ab plane, 28.1 along b and 29.0 at 3° from a, with a harmonic mean of 27.8."]}, "run_times": {"this_property": ["Our DFT code, r²SCAN single point with band energies, 12 runs (14 atoms, 120 k-points): from 16 s (bands at 57 k-points) to 2.3 min (bands at 979 k-points) on 16 vCPUs (AMD EPYC), summing to 11 min.", "BoltzTraP2, band interpolation and Boltzmann transport, 5 runs (14 atoms): from 2 s (9 bands, 57 irreducible k-points) to 38 s (10 bands, 2,938 irreducible k-points) on 4 vCPUs (Intel Xeon), summing to 51 s.", "Together these used 2.9 vCPU-hours."]}}